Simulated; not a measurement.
{"formula": "C10H16Cl2N2O4", "space_group": "P2_1/c", "property": "effective masses", "method": {"name": "r²SCAN+rVV10 without spin–orbit coupling or phonons, as the bare bands' conductivity masses, averaged over each edge's carriers at 300 K", "program": "The DFT code and BoltzTraP2 26.3.1"}, "notes": ["A carrier's mass is the harmonic mean over directions.", "The distance to the next band is the least at one k-point, among the states within 0.1 eV of the edge.", "A density-of-states mass gives the effective density of states at 300 K, and can lie under the conductivity mass where a band isn't parabolic.", "Values are capped at 50 mₑ. A heavier mass is only rough, and the interpolation's noise can make it far too light.", "Coordinates of k are in the reciprocal axes of the conventional cell."], "caution": "The crystal's structure or ground state is in some doubt; see the notes after the results.", "structure": {"cell": {"a": 8.574, "b": 8.452, "c": 10.769, "beta": 123.82}, "sites": [["C", "4e", 0.0225, 0.1011, 0.4039], ["C", "4e", 0.1482, 0.5239, 0.1565], ["C", "4e", 0.1725, 0.0894, 0.5561], ["C", "4e", 0.252, 0.5906, 0.6139], ["C", "4e", 0.4145, 0.7048, 0.0582], ["H", "4e", 0.1146, 0.6407, 0.5328], ["H", "4e", 0.2413, 0.0374, 0.1193], ["H", "4e", 0.2833, 0.6499, 0.9713], ["H", "4e", 0.3093, 0.6434, 0.7232], ["H", "4e", 0.3255, 0.5788, 0.4601], ["H", "4e", 0.4668, 0.6512, 0.1663], ["H", "4e", 0.5096, 0.5707, 0.6403], ["H", "4e", 0.5183, 0.6944, 0.0302], ["O", "4e", 0.2888, 0.5394, 0.2884], ["O", "4e", 0.3225, 0.1623, 0.6152], ["N", "4e", 0.3802, 0.6249, 0.5661], ["Cl", "4e", 0.0515, 0.2283, 0.2913]], "relaxed_in": "r²SCAN+rVV10", "starting_structure": "a measured one from the Crystallography Open Database"}, "values": {"electron_mass_mₑ": "over 50", "electron_masses_by_direction_mₑ": {"at 10° from the normal to the ab plane": 47, "at 10° from a": "over 50", "along b": "over 50"}, "electron_density_of_states_mass_mₑ": 24, "effective_density_of_conduction_states_at_300_K_per_cm3": 3e+21, "conduction_bottom_at": "zone-boundary point k = (0.5, 0, 0)", "distance_to_the_next_conduction_band_eV": 0.0, "hole_mass_mₑ": 9.2, "hole_masses_by_direction_mₑ": {"along c": 5.3, "along b": 7.5, "normal to the bc plane": "over 50"}, "hole_density_of_states_mass_mₑ": 8.3, "effective_density_of_valence_states_at_300_K_per_cm3": 6e+20, "valence_top_at": "Γ", "distance_to_the_next_valence_band_eV": 0.0}, "ground_state": {"method": "r²SCAN+rVV10", "program": "dft", "energy_above_hull_meV_per_atom": 262, "magnetic_order": "none"}, "notes_on_the_results": {"notes": ["Electrons, whose edge lies at the zone-boundary point k = (0.5, 0, 0): 46.7 mₑ at 10° from the normal to the ab plane, 120 at 10° from a and 140 along b, with a harmonic mean of 81. Their density-of-states mass, with all bands and valleys, is 24.4 mₑ. At the edge's own wavevector, the next band lies 0.02 eV higher. Among the states within 0.1 eV of the edge, that vertical distance falls to zero.", "Holes, whose edge lies at Γ: 5.31 mₑ along c, 7.49 along b and 210 normal to the bc plane, with a harmonic mean of 9.19. Their density-of-states mass, with all bands and valleys, is 8.29 mₑ. At the edge's own wavevector, the next band lies 0.16 eV lower. Among the states within 0.1 eV of the edge, that vertical distance falls to zero.", "The remaining notes are on the crystal's structure and ground state.", "Its volume ends 8% smaller and its cell's b ends 7% shorter than in the measured structure from which it began. The calculation leaves out thermal and zero-point expansion.", "In our tests on crystals of molecules, so narrow a gap in r²SCAN+rVV10 was typically 25 to 40% narrower than HSE06's, which may itself be too narrow."], "on_the_method": {"known_error": "We have no test on crystals of molecules or on bands as narrow as its electrons' and holes', whose masses depend strongly on the functional, and whose real carriers often hop as small polarons."}}, "run_times": {"this_property": ["r²SCAN+rVV10 single point with band energies, 6 runs (68 atoms, 16 k-points): from 6 s (bands at 2 k-points) to 48 s (bands at 60 k-points) on 16 vCPUs, summing to 2.9 min.", "BoltzTraP2, band interpolation and Boltzmann transport (68 atoms, 4 bands, 198 irreducible k-points): 2 s on 4 vCPUs (Intel Xeon).", "Together these used 46 vCPU-minutes."]}}